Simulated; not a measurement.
{"formula": "K2AgSb3O9", "space_group": "Pn-3", "property": "point defect", "of": {"defect": "W on Sb's site"}, "method": {"name": "HSE06 supercell at one k-point, with the atoms held where r²SCAN left them after a search in PBEsol, and corrected for its size", "program": "VASP 6.6.1, with our DFT code for the band gap and the permittivities, and pydefect 0.10.1 for the correction"}, "notes": ["Charges from +1 to −1 were calculated, in a supercell of 60 atoms whose images lie 9.5 Å apart. There, at one mean-value k-point, away from Γ, VASP relaxed eleven defect structures with PBEsol, and then, with r²SCAN, the best at each charge that the defect held. A relaxation stops, often at its first step in the second functional, once it is predicted to gain under 4 meV more in the first or 8 meV in the second, and that gain is counted. One that runs out of steps may have up to 50 meV left. The size correction (after Kumagai and Oba) uses a static permittivity of 9.4.", "Only the nearest neighbours are listed, so longer bonds may be left out.", "Spin–orbit coupling is left out, though it is strong in the 5d shell of W, so any level or spin that involves that shell is less sure.", "The remaining notes are on the crystal's structure and ground state.", "r²SCAN puts Cu's and Ag's filled d levels too high, so such a compound's gap is typically 0.8 to 1.5 eV too narrow, and can close.", "With spin–orbit coupling a gap in r²SCAN is usually too narrow, so it needn't be nearer the real one than the gap without."], "caution": "Some of these results are doubtful; see the notes after them.", "values": {"host_band_gap_eV": 2.92, "stable_charges": [1, 0], "further_charges_may_be_stable": true, "transition_levels": [{"charges": "+1/0", "above_valence_band_eV": null, "below_conduction_band_eV": null}]}, "structure": {"origin_choice": 2, "cell": {"a": 9.528}, "sites": [["K", "8e", 0.3976, 0.3976, 0.3976], ["Ag", "4b", 0, 0, 0], ["Sb", "12g", 0.0912, 0.75, 0.25], ["O", "12f", 0.612, 0.25, 0.25], ["O", "24h", 0.0393, 0.0897, 0.7506]], "relaxed_in": "r²SCAN", "starting_structure": "a guess, made by putting other elements into another crystal's structure, and relaxing or resizing it with learned potentials"}, "ground_state": {"method": "r²SCAN", "program": "our DFT code", "energy_above_hull_meV_per_atom": 0, "magnetic_order": "none"}, "notes_on_the_results": {"notes": ["VASP then ran HSE06 on three of the defect's structures and on the perfect cell, with the atoms held. Those are the states that were stable in r²SCAN or might become so, with any other spin that lay lowest in PBEsol but that neither of the two could hold, and the hybrid hasn't tested any other charge. The valence-band top is the perfect cell's highest level, moved by r²SCAN's step from its k-point to the true top, and the gap of 2.9 eV is HSE06's by our DFT code. These values leave out spin–orbit coupling, which narrows the ground state's gap by 0.10 eV.", "As the Fermi level rises through the gap, the defect's charge goes from +1 to 0. (+1/0) isn't settled: at a charge of 0, the study in r²SCAN, with self-interaction taken out, traps its electron, and the hybrid binds it less than that study does, and by under 0.6 eV if at all, on a structure from that study. It isn't known whether the defect can turn negative.", "Counting from the valence-band top, the study from r²SCAN's energies, in the same gap, has (+1/0) at 2.28 eV. That study's energy at a charge of 0 isn't plain r²SCAN's, whose self-interaction tends to spread a carrier. The trapped electron's energy is taken from its orbital, as calculated in the same structure without that carrier.", "At a charge of +1, it has 6 O at 1.88 to 1.96 Å, where Sb had 6 O at 1.97 to 2.01 Å.", "With self-interaction taken out, the study in r²SCAN traps an electron 0.64 eV from the conduction-band bottom, at a charge of 0. Methods can differ by half an eV or more on such a carrier, even on one structure.", "Where W has a partly filled d or f shell, its levels are less sure, since its structures and spins come from semilocal functionals, and a hybrid too can misplace such a shell. At a charge of −1 the extra electrons spread widely from each of the search's usual starting structures that settled in PBEsol, whose conduction band lies too low. So four distorted starting structures were relaxed again at a k-point where that band lies 1.23 eV higher. None gave a settled structure with those electrons localised in the gap. A DX centre isn't ruled out.", "These further numbers aren't settled. A state at a charge of 0 isn't counted, since a carrier is bound less than in r²SCAN with its self-interaction taken out. If it is counted, then by HSE06's own states, at +1 and 0, (+1/0) lies 0.31 eV below the conduction-band bottom.", "No starting structure put a second electron into the first one's distortion, so a state with two may lie lower than any here, which would deepen its level or add one.", "HSE06 often makes so wide a gap too narrow, by a few tenths of an eV or, in the widest, by over 2 eV, so levels may lie further from one edge or both than is given, and one just inside the true gap may be missed.", "The remaining notes are on the crystal's structure and ground state.", "The ground state's band edges weren't searched for again with spin–orbit coupling, so its gap with that may be too wide."], "on_the_method": {"known_error": "Twenty donors' levels were 0.13 eV from measured ones on average, but the eight deeper than 0.1 eV were 0.3 off and the worst 1.2."}}, "run_times": {"this_property": ["Our DFT code, r²SCAN single point (60 atoms, 3×3×3 k-mesh): 11 s on 16 vCPUs (Intel Xeon).", "Our DFT code, HSE06 single point (60 atoms, 2×2×2 k-mesh): 3.0 min on 32 vCPUs (Intel Xeon).", "Our DFT code, r²SCAN single point with band energies (60 atoms, 3×3×3 k-mesh, bands at 4 k-points): 13 s on 16 vCPUs (Intel Xeon).", "Our DFT code, r²SCAN DFPT Γ-point phonons, permittivity and Born charges with their ground state (60 atoms, 3×3×3 k-mesh, further k-points of its own for the field's response): 6.6 min on 16 vCPUs (Intel Xeon).", "pydefect, finite-size charge corrections, 19 runs: 2 to 4 s each on 4 vCPUs, summing to 46 s.", "Its runs, timed or not, include those on the perfect crystal, and the semilocal search for the defect's structures."]}}